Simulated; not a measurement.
{"subject": "Diffusion of one Na adatom on Si(100)-(2×1), with one OH and one H on each dimer, and every OH on the same side of the row", "series": ["Adatoms on Si(100)-(2×1), with one OH and one H on each dimer, and every OH on the same side of the row, in which the adatom changes"], "substrate": "The cell has H₂₄O₄Si₅₆ and one adatom, in 10.87 × 10.87 Å at 90°, and is 26.5 Å high. The slab was cut from the bulk crystal, with 7 atomic layers and an H-capped back. The lowest 2 layers and their H are held. The best arrangements from annealing with the learned potential PET-MAD-S were at most 0.01 eV lower in DFT. Its lattice constants are r²SCAN+rVV10's. The clean slab was relaxed in each semilocal method, also from one random shake, which found nothing lower by over 0.02 eV.", "method": {"r²SCAN+rVV10": "Plane-wave PAW in the DFT code, with a cutoff of 570 eV (the middle of a smooth one), 2 × 2 k-points shifted off Γ, Gaussian smearing of 0.01 eV extrapolated to zero, and a dipole correction. Spin is collinear, with a free moment. Each site and saddle is converged to 0.03 eV/Å on DFT's own forces, and each saddle's DFT curvature along its path is negative or nearly zero, unless a doubt says otherwise. Forces had an SCF tolerance of 1e-6 eV an atom, which is looser than the default. Each energy had the default, and the program's search for lower electronic states.", "rev-vdW-DF2": "Converged in the same way in the same cell, with a cutoff of 510 eV. r²SCAN+rVV10's points didn't give its barriers, so it had a search of its own, from those paths.", "PBEsol": "Converged in the same way in the same cell, with a cutoff of 510 eV. r²SCAN+rVV10's points didn't give its barriers, so it had a search of its own, from those paths.", "HSE06+D3(BJ)": "Single points on r²SCAN+rVV10's structures, at 510 eV, with the search for lower electronic states. D3 has its published weights, under which its coefficients can jump along a path, so the barriers are HSE06's without it. Only each route's highest saddle was repeated.", "search": "The learned potential PET-MAD-S v1.6.0, corrected to this case's 193 r²SCAN+rVV10 points, proposed the structures. From 25 unlike places it found 7 sites and traced 60 paths between sites. Exchange with the surface's atoms isn't covered. Every energy here is DFT's, but which sites a saddle joins, and the stability of each point in other directions, rest on that corrected potential. Two uncorrected potentials also relaxed starts on and between the surface's caps. DFT tried 2 proposals of theirs, which gave no site under the lowest until then. One more round let routes stop at minima beneath the surface that lie above the lowest site, and gave no clearly lower route on the corrected potential.", "left_out": "The energies have no zero-point or thermal part, and no spin–orbit coupling. The cell is neutral, and the surface has no defects but those named."}, "known_errors": ["Against 87 measured barriers on flat faces, mostly of metals, r²SCAN+rVV10's median error is 26% (0.08 eV), more often too high than too low, which misses our mark of 20%. Between cases that share an adatom or a substrate and differ by over 0.1 eV, it has the right order in 169 of 186 pairs, with a mean error of 47% of the mean difference. The measurements have errors too, and those of different laboratories sometimes differ severalfold. Only 9 of them aren't on metals (Ge(001), Si(001), TiO2(110), graphene), and there the median error is 31% (0.09 eV), or 26% in PBEsol.", "Against 26 measured adsorption energies of metal atoms, nearly all on metals, r²SCAN+rVV10's median error is 26% (0.53 eV; always guessing the measured median gives 15%), and it binds too strongly in 21. That misses our mark of 10%.", "A harder search from other starts, begun on another potential, was made for 19 random cases of this sort (4 slower ones, on the less symmetric faces above all, had not ended, and may do worse). It changed 1 of 18 barriers by over 0.03 eV (+0.12 eV), and 3 more had a value in only one of the searches. Rearranged structures are only met by chance, and it met one over 0.1 eV below the usual search's lowest in 4 of those cases. In one its lowest site was 0.1 eV (3%) lower.", "Thicker or wider slabs of this sort weren't tried with an adatom."], "meanings": "An adsorption energy is from the clean slab and the free atom, and is negative where the atom binds. A barrier for hopping is the highest saddle on the lowest route that was found from the adatom's lowest site to a copy of it, less that site's energy. A structure counts as rearranged, and not as a site, if an atom of the slab has left its place, or if the adatom lies over 2 Å below where it would touch the slab from above (by covalent radii). The capping O isn't counted in that height, so a site may lie between the caps or under them. At a site no such O has come off the slab. Hydrogen isn't counted in that height, and at a site the hydrogens may have turned, and one may have left its atom, by up to 4.2 Å.", "doubts": ["Some of these results are doubtful; see the notes after them."], "energies_eV": {"barrier for hopping, in the easiest direction": {"r²SCAN+rVV10": 0.412, "HSE06": 0.406}, "barrier for hopping, in any other direction": {"r²SCAN+rVV10": 0.902, "rev-vdW-DF2": 0.873, "PBEsol": 0.813, "HSE06": 0.834}, "adsorption energy": {"r²SCAN+rVV10": -1.818, "rev-vdW-DF2": -1.64, "PBEsol": -1.853, "HSE06+D3(BJ)": -1.855}, "adsorption energy in a structure with a surface bond to H opened": {"r²SCAN+rVV10": 0.286}}, "not_found": ["The barrier for hopping in the easiest direction isn't given in rev-vdW-DF2, as it converged the same saddle over a tenth lower, with other turns of the hydroxyls.", "The barrier for hopping in the easiest direction isn't given in PBEsol, as it converged the same saddle over a tenth lower, with other turns of the hydroxyls."], "agreement_between_methods": ["The barrier for hopping spans 0.006 eV among these 2 methods, or 1% of their mean size.", "The adsorption energy spans 0.215 eV among these 4 methods, or 12% of their mean size.", "They agree on the sign of each energy that more than one of them gives."], "rates_per_second": {"about": "At 25, 100, 250 and 400 °C, for crossing one copy of that saddle from the site that its barrier counts from, by transition-state theory with no tunnelling or recrossing. Every method takes r²SCAN+rVV10's prefactors, which treat the adatom alone, on a held slab, as a quantum harmonic oscillator. The prefactors haven't been checked against measurements, and an error of 0.1 eV in a barrier changes a rate 49-fold at 25 °C and 5.6-fold at 400 °C.", "hopping, in the easiest direction": {"prefactor": "3.6e12, 3.6e12, 3.6e12, 3.6e12 (from vibrations of 3.0, 4.6 and 5.2 THz at the site, and 2.5 and 7.9 THz across the saddle)", "r²SCAN+rVV10": "3.9e5, 9.7e6, 3.9e8, 3.0e9", "HSE06": "4.9e5, 1.2e7, 4.4e8, 3.3e9", "fastest_over_slowest": "1.3, 1.2, 1.1, 1.1"}, "hopping, in any other direction": {"prefactor": "2.7e12, 2.7e12, 2.7e12, 2.7e12 (from vibrations of 3.0, 4.6 and 5.2 THz at the site, and 4.6 and 5.8 THz across the saddle)", "r²SCAN+rVV10": "1.5e-3, 1.8e0, 5.5e3, 4.8e5", "rev-vdW-DF2": "4.7e-3, 4.4e0, 1.0e4, 7.8e5", "PBEsol": "4.9e-2, 2.8e1, 4.0e4, 2.2e6", "HSE06": "2.2e-2, 1.5e1, 2.5e4, 1.5e6", "fastest_over_slowest": "32, 16, 7.2, 4.6"}}, "routes_in_r²SCAN+rVV10": {"barrier for hopping, in the easiest direction": "The route runs along the dimer rows. On the corrected potential the route has 3 moves, of 0.1, 3.8 and 0.1 Å, and advances by (2.7, 2.7) Å. A move of under 0.3 Å is the surface's own rearrangement, such as a dimer's flip.", "barrier for hopping, in any other direction": "The route runs across the dimer rows. On the corrected potential the route has 3 moves, of 0.1, 4.6 and 3.2 Å, and advances by (-5.4, 5.4) Å. A move of under 0.3 Å is the surface's own rearrangement, such as a dimer's flip."}, "sites_and_saddles_in_r²SCAN+rVV10": {"lowest site": {"nearest_neighbours_A": "1 O at 2.31, 1 O at 2.32, 1 H at 3.04, 2 H at 3.05, 1 H at 3.06, 1 Si at 3.12, 1 Si at 3.29, 1 Si at 3.30", "height_over_the_clean_slab's_outermost_atom_A": -0.73, "most_displaced_atom_of_the_slab_but_any_H_that_keeps_its_bond": "O, by 0.35 Å", "adatom's_Bader_charge_e": 0.91, "adatom's_Hirshfeld_moment_muB": 0.0, "atoms_around_the_adatom_A": "Na 0.00 0.00 0.00; O -0.28 -2.30 0.09; O 2.30 0.24 0.10; H -3.01 0.36 0.06; H -0.36 3.02 0.06; H -0.93 -2.85 0.53; H 2.89 0.82 0.59; Si 1.21 -1.20 -2.61; Si 0.25 -2.96 -1.40; Si 2.97 -0.25 -1.40; Si -1.66 1.67 -2.54; Si -3.45 0.74 -1.33; Si -0.73 3.45 -1.34; Si -0.24 0.24 -3.81"}, "saddle of the hop in the easiest direction": {"energy_over_the_lowest_site_eV": 0.412, "nearest_neighbours_A": "1 O at 2.24, 1 H at 2.26, 1 H at 2.81, 1 Si at 2.84, 1 Si at 2.94", "height_over_the_clean_slab's_outermost_atom_A": -1.28, "most_displaced_atom_of_the_slab_but_any_H_that_keeps_its_bond": "O, by 0.31 Å", "adatom's_Bader_charge_e": 0.89, "adatom's_Hirshfeld_moment_muB": 0.0, "adatom's_rough_share_of_the_motion_along_the_path": 0.91, "atoms_around_the_adatom_A": "Na 0.00 0.00 0.00; O 1.50 -1.50 0.73; H -1.51 1.58 0.59; H 1.14 -2.25 1.23; Si -1.88 1.96 -0.84; Si 2.02 -1.97 -0.84; Si -2.72 0.07 -1.98; Si 0.01 2.81 -1.97; Si 0.17 -2.81 -2.03; Si 2.88 -0.07 -1.94; Si -1.27 -1.36 -3.23; Si 1.44 1.35 -3.21; O -1.13 -3.96 0.74"}, "saddle of the hop in another direction": {"energy_over_the_lowest_site_eV": 0.902, "nearest_neighbours_A": "2 H at 2.16, 2 Si at 2.95, 1 Si at 3.22", "height_over_the_clean_slab's_outermost_atom_A": -0.05, "most_displaced_atom_of_the_slab_but_any_H_that_keeps_its_bond": "O, by 0.22 Å", "adatom's_Bader_charge_e": 0.9, "adatom's_Hirshfeld_moment_muB": 0.0, "adatom's_rough_share_of_the_motion_along_the_path": 0.87, "atoms_around_the_adatom_A": "Na 0.00 0.00 0.00; H -1.45 -1.44 -0.69; H 1.44 1.46 -0.69; Si -1.79 -1.01 -2.12; Si 1.01 1.79 -2.12; Si 0.07 -0.07 -3.21; O -3.76 1.10 -0.41; O -1.16 3.78 -0.43; Si -3.44 0.73 -2.02; Si -0.73 3.45 -2.02; H -3.63 2.03 -0.19"}, "other site 1": {"energy_over_the_lowest_site_eV": 0.049, "nearest_neighbours_A": "1 O at 2.31, 1 O at 2.32, 1 H at 2.93, 2 H at 3.01, 1 H at 3.04, 1 Si at 3.12, 1 Si at 3.29", "height_over_the_clean_slab's_outermost_atom_A": -0.79, "most_displaced_atom_of_the_slab_but_any_H_that_keeps_its_bond": "O, by 0.36 Å", "adatom's_Bader_charge_e": 0.91, "adatom's_Hirshfeld_moment_muB": 0.0, "atoms_around_the_adatom_A": "Na 0.00 0.00 0.00; O -0.19 -2.30 0.14; O 2.31 0.24 0.13; H -2.91 0.35 0.11; H -0.28 2.99 0.11; H 2.80 0.93 0.58; H -0.82 -2.86 0.60; Si 1.29 -1.23 -2.56; Si 0.33 -2.98 -1.34; Si 3.04 -0.26 -1.34; Si -1.56 1.65 -2.50; Si -3.34 0.71 -1.30; Si -0.65 3.44 -1.28; Si -0.15 0.22 -3.76"}, "structure with a surface bond to H opened": {"found": "Apart from the search, by a relaxation that began with the atom inside such a bond. Here one O–H bond has gone from 0.96 to 4.26 Å, with that H 2.39 Å from the adatom.", "nearest_neighbours_A": "1 O at 2.13, 1 O at 2.30", "height_over_the_clean_slab's_outermost_atom_A": 0.44, "most_displaced_atom_of_the_slab_but_any_H_that_keeps_its_bond": "H, by 3.46 Å, with its neighbours 1 Na at 2.39 Å", "atoms_around_the_adatom_A": "Na 0.00 0.00 0.00; O -0.84 -1.76 -0.85; O 1.85 0.99 -0.96; H 0.43 1.00 2.13; H 2.41 1.66 -0.56; Si -0.41 -2.19 -2.32; Si 2.35 0.53 -2.52; Si 0.53 -0.44 -3.67; H -3.72 1.16 -1.07; H -0.99 3.88 -1.07"}}, "in_the_other_searches": {"rev-vdW-DF2": {"lowest site": {"nearest_neighbours_A": "2 O at 2.32, 1 H at 3.02, 2 H at 3.06, 1 H at 3.07, 1 Si at 3.19", "size_of_the_adatom's_moment_muB": 0.0}, "saddle of the easiest hop": {"nearest_neighbours_A": "1 H at 2.19, 1 O at 2.23, 1 H at 2.71, 1 Si at 2.95, 1 Si at 3.14", "size_of_the_adatom's_moment_muB": 0.0}}, "PBEsol": {"lowest site": {"nearest_neighbours_A": "2 O at 2.31, 1 H at 3.06, 1 H at 3.07, 1 H at 3.08, 1 Si at 3.11, 1 H at 3.11, 1 Si at 3.27, 1 Si at 3.30", "size_of_the_adatom's_moment_muB": 0.0}, "saddle of the easiest hop": {"nearest_neighbours_A": "1 O at 2.22, 1 H at 2.23, 1 H at 2.65, 1 Si at 2.88, 1 Si at 3.03", "size_of_the_adatom's_moment_muB": 0.0}}}, "clean_surface": {"band_edges_on_a_Γ_centred_2x2_mesh_from_the_vacuum_eV": {"r²SCAN+rVV10": [-4.86, -3.55], "HSE06+D3(BJ)": [-5.15, -3.41]}, "the_same_at_the_k_points_of_the_adatom's_runs,_which_can_miss_the_edges": {"r²SCAN+rVV10": [-4.92, -3.38], "HSE06+D3(BJ)": [-5.21, -3.23]}}, "free_atom": {"moment_muB": {"r²SCAN+rVV10": 1.0, "rev-vdW-DF2": 1.0, "PBEsol": 1.0, "HSE06+D3(BJ)": 1.0}}, "notes_on_the_results": {"doubts": ["The search's lowest site opens no bond of the surface's caps. A separate start, with the atom inside one of the surface's bonds to H, ended with one O–H bond open, 2.10 eV higher in r²SCAN+rVV10. That is only a local minimum, and other such structures, which can be far lower, weren't sought.", "In r²SCAN+rVV10 the lowest site, saddle of the hop in the easiest direction, saddle of the hop in another direction and other site 1 have partly filled or nearly touching levels, so the energy and moment there may depend on the cell and the k-mesh, and no polaron was sought.", "In HSE06+D3(BJ) the lowest site, saddle of the hop in the easiest direction and saddle of the hop in another direction have partly filled or nearly touching levels, so the energy and moment there may depend on the cell and the k-mesh, and no polaron was sought."]}, "run_times": ["r²SCAN+rVV10 relaxation of a clean slab (84 atoms): 84 s on 16 vCPUs (AMD EPYC).", "search for sites and paths on the learned potential PET-MAD-S v1.6.0 (85 atoms): 3,811 s on 8 vCPUs (Intel Xeon).", "r²SCAN+rVV10 single points that steer the search in the DFT code, 79 runs (85 atoms): 32 to 381 s each on 16 vCPUs (AMD EPYC, AMD EPYC 9755, Intel Xeon, Intel Xeon 6975P-C).", "search for sites and paths on the learned potential PET-MAD-S v1.6.0, corrected to the DFT points so far, 13 runs (85 atoms): 1,356 to 4,844 s each on 16 vCPUs (AMD EPYC, Intel Xeon).", "r²SCAN+rVV10 points that settle a minimum, and its search for lower states, in the DFT code, 7 runs (85 atoms): 183 to 931 s each on 16 vCPUs (AMD EPYC, Intel Xeon).", "r²SCAN+rVV10 points that settle a saddle, and its search for lower states, in the DFT code, 9 runs (85 atoms): 284 to 687 s each on 16 vCPUs (AMD EPYC, Intel Xeon).", "search for sites between the caps, on the learned potential PET-MAD-S v1.6.0 (85 atoms): 155 s on 16 vCPUs (Intel Xeon).", "search for sites between the caps, on the learned potential PET-OMat-S v1.0.0 (85 atoms): 200 s on 16 vCPUs (AMD EPYC).", "r²SCAN+rVV10 single point of a clean slab, with the search for lower states, in the DFT code (84 atoms): 50 s on 16 vCPUs (AMD EPYC).", "r²SCAN+rVV10 states of a free atom in the DFT code (1 atoms): 80 s on 8 vCPUs (Intel Xeon).", "r²SCAN+rVV10 single point of a clean slab, for its band edges, in the DFT code (84 atoms): 11 s on one H200.", "r²SCAN+rVV10 single points for the adatom's vibrations in the DFT code, 3 runs (85 atoms): 61 to 82 s each on 16 vCPUs (AMD EPYC).", "rev-vdW-DF2 relaxation of a clean slab, 2 runs (84 atoms): 27 to 84 s each on 16 vCPUs (AMD EPYC).", "rev-vdW-DF2 single point of a clean slab, with the search for lower states, in the DFT code (84 atoms): 55 s on 16 vCPUs (AMD EPYC).", "rev-vdW-DF2 states of a free atom in the DFT code (1 atoms): 24 s on 8 vCPUs (AMD EPYC).", "rev-vdW-DF2 points that settle a saddle, and its search for lower states, in the DFT code, 12 runs (85 atoms): 139 to 795 s each on 16 vCPUs (AMD EPYC, AMD EPYC 9755, Intel Xeon 6975P-C, Intel Xeon Platinum 8259CL).", "rev-vdW-DF2 points that settle a minimum, and its search for lower states, in the DFT code, 6 runs (85 atoms): 142 to 1,006 s each on 16 vCPUs (AMD EPYC, AMD EPYC 9755, Intel Xeon, Intel Xeon 6975P-C).", "search for sites and paths on the learned potential PET-OMat-S v1.0.0, corrected to the DFT points so far, 8 runs (85 atoms): 573 to 3,729 s each on 16 vCPUs (AMD EPYC, Intel Xeon).", "rev-vdW-DF2 single points that steer the search in the DFT code, 53 runs (85 atoms): 30 to 117 s each on 16 vCPUs (AMD EPYC 9755, Intel Xeon 6975P-C, Intel Xeon Platinum 8259CL, Intel Xeon Platinum 8488C).", "PBEsol relaxation of a clean slab, 2 runs (84 atoms): 25 to 59 s each on 16 vCPUs (AMD EPYC, Intel Xeon).", "PBEsol single point of a clean slab, with the search for lower states, in the DFT code (84 atoms): 62 s on 16 vCPUs (AMD EPYC).", "PBEsol states of a free atom in the DFT code (1 atoms): 26 s on 8 vCPUs (Intel Xeon).", "PBEsol points that settle a saddle, and its search for lower states, in the DFT code, 10 runs (85 atoms): 153 to 724 s each on 16 vCPUs (AMD EPYC, AMD EPYC 9755, Intel Xeon, Intel Xeon 6975P-C, Intel Xeon Platinum 8175M, Intel Xeon Platinum 8259CL).", "PBEsol points that settle a minimum, and its search for lower states, in the DFT code, 3 runs (85 atoms): 248 to 392 s each on 16 vCPUs (AMD EPYC, Intel Xeon).", "search for sites and paths on the learned potential PET-OMAD-S v1.0.0, corrected to the DFT points so far, 8 runs (85 atoms): 520 to 3,449 s each on 16 vCPUs (AMD EPYC, Intel Xeon).", "PBEsol single points that steer the search in the DFT code, 58 runs (85 atoms): 25 to 89 s each on 16 vCPUs (AMD EPYC 9755, Intel Xeon 6975P-C, Intel Xeon Platinum 8175M, Intel Xeon Platinum 8259CL, Intel Xeon Platinum 8488C).", "HSE06+D3(BJ) single point of a clean slab, with the search for lower states, in the DFT code (84 atoms): 31 s on one H100.", "HSE06+D3(BJ) states of a free atom in the DFT code (1 atoms): 64 s on 8 vCPUs (Intel Xeon).", "HSE06+D3(BJ) single point of a clean slab, for its band edges, in the DFT code (84 atoms): 13 s on one H100.", "HSE06+D3(BJ) single points, with the search for lower states, in the DFT code (85 atoms): 56 s on one H100."]}